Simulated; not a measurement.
{"material": "amorphous Ag₁₈Ge₁₇Sb₁₇Se₄₈", "family": "selector and phase-change alloys", "design": {"base": "Se", "second": "Ag", "second_percent": 18, "third": "Sb", "third_percent": 17, "fourth": "Ge", "fourth_percent": 17}, "nominal_atomic_percent": {"Ag": 18.0, "Ge": 17.0, "Sb": 17.0, "Se": 48.0}, "method": "One cell of this glass, which learned potentials quenched from the melt and DFT then relaxed. One cell's values scatter about the glass's. The melts were cooled under a load, which was chosen to bring six trial glasses near their measured densities. So fast a quench leaves more disorder than a real glass has, and the composition may really crystallise or unmix. VASP then calculated the cells in r²SCAN+rVV10 at one k-point, without spin. A cell counts as relaxed if no force is over 0.15 eV/Å. A learned potential proposes how the ions follow a strain or a field, and directions in which it slides are pinned. That can leave one cell's modulus a fifth too high. The moduli are Voigt's averages, an upper bound. Neighbours are counted within 0.4 Å of the sum of their covalent radii but not across four-membered rings, and their means are over the atoms. The mean bond length averages each kind of bond's median. The formation energy is from the elements' crystals and molecules, whose runs had their own cutoff and k-meshes, with no correction. The electrons' responses are plain r²SCAN's. The spectrum is of independent electrons on a finer mesh, with the empty bands raised by HSE06's shift. Tauc's line is fitted where α is 100,000 to 400,000 per cm. The index is at 1550 nm, from that spectrum alone. The index leaves out the defects' absorption, below the Tauc gap or under 0.25 eV in r²SCAN. A nearly gapless cell's index can be a fifth from the others'.", "check_against_measurements": {"summary": "Against measurements on chalcogenide films and glasses, this method's mean error, and its root-mean-square error in a change, were: density 3% low and 4% (32 cases, and 1 with no value); Young's modulus 14% low and 20% (32 cases); index 7% high and 11% (18 cases); dielectric constant κ 4% high and 24% (8 cases, and 2 with no value); Tauc gap 22% low and 29% (27 cases). Over amorphous materials of all sorts, they were 1% high and 2% for 50 bond lengths, and 1% high and 13% for 53 coordination numbers. Between like materials the Tauc gap did no better than predicting no change. There were too few cases to judge dielectric constant κ. No formation energy or thermal conductivity was compared.", "properties": {"density": {"bar": "met", "least_change_taken_as_resolved": "10%"}, "Young's modulus": {"bar": "missed, with an error in a change of 20%, against a bar of 13% and 44% for predicting no change", "least_change_taken_as_resolved": "22%"}, "refractive index": {"bar": "missed, with an error in a change of 11%, against a bar of 3.5% and 22% for predicting no change", "least_change_taken_as_resolved": "13%"}, "mean bond length": {"bar": "missed, with an error in a change of 2.7% among films, against a bar of 2% and 22% for predicting no change", "least_change_taken_as_resolved": "4%"}, "mean coordination number": {"bar": "missed, with an error in a change of 13% (15% among films), against a bar of 10% and 69% for predicting no change", "least_change_taken_as_resolved": "17%"}}, "failed": {"Tauc gap, between like materials": "an error in a change of 29%, against a bar of 9% and 24% for predicting no change"}}, "atoms_in_the_cell": {"Ag": 17, "Ge": 17, "Sb": 17, "Se": 47}, "density_g_per_cm3": 5.707, "youngs_modulus_gpa": 28.077, "mean_coordination": 3.592, "mean_bond_length_angstrom": 2.651, "formation_energy_ev_per_atom": -0.126, "static_dielectric_constant": 27.464, "refractive_index": 3.541, "tauc_gap_ev": 0.98, "bulk_modulus_gpa": 28.129, "shear_modulus_gpa": 10.526, "electronic_dielectric_constant": 12.038, "hse06_gap_between_levels_at_gamma_ev": 1.117, "failures": [], "structure_from_the_learned_potential": {"cubic_cell_side_angstrom": 13.62, "positions_angstrom": {"Ag": [[11.618, 12.504, 1.047], [12.213, 11.119, 10.346], [5.937, 5.208, 11.793], [2.829, 13.569, 5.325], [8.941, 8.277, 1.449], [6.207, 7.211, 4.24], [12.335, 2.485, 11.243], [11.239, 0.403, 9.496], [10.321, 6.889, 10.104], [7.25, 9.398, 12.183], [0.596, 12.328, 4.212], [8.869, 3.784, 6.858], [6.568, 2.596, 13.279], [10.262, 10.408, 6.628], [9.968, 12.093, 3.309], [2.354, 9.503, 12.577], [13.258, 4.457, 7.611]], "Ge": [[5.369, 2.407, 8.381], [6.833, 11.133, 8.759], [8.641, 2.93, 10.1], [12.894, 2.333, 0.418], [0.723, 13.608, 11.966], [9.09, 4.872, 12.692], [4.366, 11.463, 3.676], [6.856, 0.085, 5.74], [5.317, 8.074, 13.328], [12.471, 12.938, 7.511], [4.728, 5.305, 1.548], [0.871, 1.413, 4.577], [9.525, 6.186, 2.827], [0.183, 5.707, 4.647], [2.759, 2.569, 12.336], [3.982, 12.933, 10.532], [10.019, 6.095, 6.549]], "Sb": [[13.545, 9.38, 3.371], [11.578, 3.1, 4.414], [0.678, 7.654, 9.915], [3.985, 3.553, 4.803], [3.455, 11.506, 1.194], [11.556, 9.597, 12.712], [3.226, 9.635, 7.858], [7.258, 8.465, 8.392], [7.359, 12.968, 0.425], [11.113, 9.894, 1.965], [8.076, 2.727, 3.036], [6.517, 9.925, 3.888], [12.846, 9.02, 6.649], [12.313, 5.969, 0.391], [9.085, 12.249, 9.698], [3.412, 5.421, 8.654], [3.49, 0.497, 8.054]], "Se": [[1.408, 0.932, 0.413], [8.006, 5.242, 10.23], [6.159, 4.051, 6.913], [0.043, 7.914, 12.726], [8.716, 8.199, 6.22], [8.836, 11.641, 12.306], [12.976, 2.01, 6.452], [11.463, 4.894, 11.77], [10.659, 2.881, 8.905], [11.821, 12.119, 5.36], [3.881, 6.011, 3.737], [10.161, 3.968, 1.86], [1.923, 11.726, 11.182], [5.135, 8.146, 6.837], [3.53, 8.91, 1.237], [7.23, 1.211, 9.228], [2.454, 3.706, 6.946], [0.73, 7.018, 2.613], [3.17, 8.23, 10.357], [4.409, 3.581, 10.249], [5.172, 0.132, 3.908], [0.223, 10.897, 8.243], [12.032, 13.212, 12.059], [1.099, 5.096, 9.935], [1.602, 3.444, 3.535], [4.893, 2.996, 1.527], [0.823, 11.319, 1.696], [1.592, 7.718, 6.987], [11.876, 6.799, 8.048], [5.379, 10.93, 10.657], [8.091, 11.599, 5.151], [5.328, 12.273, 7.205], [12.585, 1.237, 2.852], [11.328, 6.706, 4.516], [9.551, 7.945, 12.413], [7.875, 5.163, 4.305], [2.649, 10.786, 5.2], [9.436, 1.801, 5.124], [1.19, 1.718, 10.424], [3.808, 6.058, 13.054], [10.07, 9.917, 9.238], [0.658, 4.352, 0.518], [4.538, 0.755, 12.315], [9.314, 0.423, 1.659], [7.159, 10.451, 1.396], [8.915, 2.282, 12.365], [6.652, 6.719, 1.287]]}}, "structure_relaxed_by_dft": {"cubic_cell_side_angstrom": 13.707, "positions_angstrom": {"Ag": [[12.15, 12.296, 0.929], [12.642, 11.37, 10.089], [5.901, 4.957, 11.813], [3.324, 13.679, 5.28], [9.239, 8.325, 1.77], [6.153, 7.201, 4.916], [12.501, 2.674, 11.205], [11.346, 0.415, 9.499], [10.261, 6.962, 10.57], [7.159, 9.586, 12.142], [0.979, 12.202, 4.173], [8.618, 3.8, 6.608], [6.488, 2.011, 12.636], [9.833, 10.338, 6.893], [10.211, 12.117, 2.974], [1.701, 9.558, 13.25], [12.853, 4.88, 7.898]], "Ge": [[5.42, 2.74, 8.257], [6.87, 11.339, 8.846], [8.815, 2.98, 10.042], [12.96, 2.353, 0.305], [0.646, 13.557, 12.067], [9.082, 4.662, 12.89], [4.593, 11.403, 3.633], [7.233, 13.518, 5.646], [5.315, 8.053, 13.25], [12.307, 13.419, 7.156], [5.222, 5.36, 1.54], [1.18, 1.095, 4.243], [9.547, 6.074, 2.957], [13.018, 5.505, 5.337], [2.659, 2.502, 12.325], [3.676, 13.031, 10.215], [9.808, 6.043, 7.023]], "Sb": [[0.349, 9.185, 3.532], [11.79, 2.953, 4.473], [0.432, 7.733, 9.732], [4.193, 3.57, 4.76], [3.694, 11.485, 1.103], [11.575, 9.625, 12.871], [3.159, 9.768, 8.428], [7.145, 8.619, 8.846], [7.234, 13.073, 0.538], [11.519, 9.842, 2.129], [8.104, 2.53, 3.196], [6.73, 9.787, 3.778], [12.634, 9.975, 6.138], [12.382, 5.948, 0.617], [9.088, 12.489, 9.87], [3.387, 5.629, 8.726], [3.174, 1.502, 7.483]], "Se": [[1.38, 0.95, 0.363], [8.075, 5.219, 10.463], [6.143, 4.692, 7.207], [13.525, 7.818, 12.839], [8.332, 8.029, 6.613], [8.726, 11.822, 12.396], [13.526, 1.763, 6.331], [11.466, 4.921, 12.085], [10.926, 2.959, 8.967], [12.095, 12.322, 4.937], [4.115, 6.036, 3.571], [10.258, 3.795, 2.154], [1.765, 11.588, 11.392], [5.067, 8.404, 7.269], [3.671, 8.878, 1.22], [7.299, 1.44, 8.954], [2.465, 3.964, 6.735], [0.502, 6.444, 3.531], [2.941, 8.234, 10.594], [4.251, 3.619, 10.21], [5.624, 13.622, 3.736], [0.277, 11.628, 7.755], [12.039, 13.217, 12.108], [0.969, 5.174, 9.838], [2.008, 3.167, 3.373], [5.804, 3.086, 1.394], [1.084, 11.475, 1.597], [1.393, 8.079, 7.267], [11.493, 7.168, 8.397], [5.235, 11.026, 10.589], [8.456, 11.419, 4.919], [5.583, 12.427, 7.171], [12.744, 1.256, 2.744], [10.983, 6.815, 4.931], [9.434, 8.115, 12.707], [7.745, 5.115, 4.224], [2.968, 10.897, 5.274], [9.698, 1.704, 5.406], [1.082, 1.582, 10.497], [3.955, 5.918, 13.255], [10.267, 10.238, 9.436], [0.654, 4.35, 0.586], [4.354, 0.614, 12.234], [9.309, 0.417, 1.617], [7.366, 10.453, 1.325], [9.037, 2.126, 12.261], [6.94, 6.893, 1.053]]}}, "run_times": ["melt and quench on the learned potential PET-MAD-S 1.6 (with VASP's single points, to correct its pressure), 6 runs (98 to 102 atoms): 5,440 to 5,749 s each on 4 vCPUs (AMD EPYC).", "r²SCAN+rVV10 relaxation in VASP, 6 runs (98 to 102 atoms): 821 to 2,668 s each on 16 vCPUs (AMD EPYC, Intel Xeon).", "r²SCAN response to a field in VASP, 4 runs (98 to 102 atoms): 3,662 to 9,622 s each on 16 vCPUs (AMD EPYC, Intel Xeon).", "r²SCAN+rVV10 force constants in VASP, 4 runs (98 to 102 atoms): 363 to 1,640 s each on 16 vCPUs (AMD EPYC, Intel Xeon).", "r²SCAN+rVV10 elastic constants in VASP, 6 runs (98 to 102 atoms): 675 to 1,195 s each on 16 vCPUs (AMD EPYC, Intel Xeon).", "HSE06 levels in VASP, 4 runs (98 to 102 atoms): 154 to 371 s each on 16 vCPUs (AMD EPYC, Intel Xeon).", "r²SCAN optical spectrum in VASP, 4 runs (98 to 102 atoms): 366 to 922 s each on 16 vCPUs (AMD EPYC, Intel Xeon)."]}